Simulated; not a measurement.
{"formula": "SiTe2", "space_group": "I-42d", "property": "relaxed structure and formation energy", "method": {"name": "r²SCAN+rVV10", "program": "dft", "known_error": "On compounds with a large volume per atom in our tests, it missed measured formation enthalpies by 0.06 eV per atom and volumes by 1.7% on average. Its competing phases and elements may have used any of our builds. Put on one zero, their energies agreed within 0.13 meV per atom in nine of ten, but about one magnetic run in fifty ended in another state."}, "notes": ["A learned potential took the relaxation's first steps, and DFT finished it. No distortion of lower symmetry was looked for, except any that an order of spins or orbitals brings, so the crystal may be unstable against one.", "The values with spin–orbit coupling rest on a further run, with no atom moved. All the others leave it out.", "The hull is built from a list of measured and predicted phases of these elements, in the same method. Most of those were relaxed by a learned potential and then loosely by DFT, which in a few left the potential's cell as it was.", "The formation energy is relative to diamond Si and trigonal Te.", "Without spin–orbit coupling, a narrow gap in r²SCAN+rVV10 of a compound of Sb, Te, Hg or Tl can be too wide as well as too narrow.", "With spin–orbit coupling a gap in r²SCAN+rVV10 is usually too narrow, so it needn't be nearer the real one than the gap without."], "structure": {"cell": {"a": 6.337, "c": 9.912}, "sites": [["Si", "4a", 0, 0, 0], ["Te", "8d", 0.2403, 0.25, 0.125]], "relaxed_in": "r²SCAN+rVV10", "before_relaxation": {"source": "a calculated one from the Open Quantum Materials Database", "space_group": "I-42d", "cell": {"a": 6.425, "c": 10.184}, "sites": [["Si", "4a", 0, 0, 0], ["Te", "8d", 0.2364, 0.25, 0.125]]}}, "values": {"formation_energy_eV_per_atom": -0.078, "energy_above_hull_meV_per_atom": 3, "cohesive_energy_eV_per_atom": 3.35, "band_gap_eV": 1.17, "gap_is_direct": false, "least_direct_gap_eV": 1.72, "density_g_per_cm3": 4.73, "volume_Å3_per_atom": 33.17, "magnetic_order": "none", "formation_energy_with_spin_orbit_eV_per_atom": -0.07, "band_gap_with_spin_orbit_eV": 1.0, "least_direct_gap_with_spin_orbit_eV": 1.57, "dimensions_of_bonding": 3, "is_polar": false, "nearest_neighbours_Å": {"Si–Te": 2.52}, "neighbours": {"Si": "4 Te at 2.52 Å [SiTe₄ tetrahedron, angles 104 to 121°]", "Te": "2 Si at 2.52 Å (106° apart)"}, "lowest_mixture_of_other_formulas": [{"formula": "Si2Te3", "space_group": "P1", "share_of_atoms": 0.833, "formation_energy_eV_per_atom": -0.097, "structure_is_from": "our own calculations"}, {"formula": "Te", "share_of_atoms": 0.167}], "energy_above_that_mixture_meV_per_atom": 3}, "measured": ["Measured on SiTe2 (phase not stated): density 4.39 g/cm³."], "notes_on_the_results": {"notes": ["Through its 4 Te, Si shares corners with 4 Si (Si–Te–Si 106°).", "Another structure of this formula, one built by analogy with a form of SiS₂, in space group P2_1/c, lies 5 meV per atom below the crystal, which counts as a tie, and its volume is about 2% smaller.", "The relaxed crystal is itself among the listed phases, one built by analogy with a form of SiS₂.", "No moments survive from a start with parallel spins.", "The band gap is indirect, from Γ to a point near k = (0, 0, 0.9). The least direct gap lies at a point near k = (0.21, 0, 1). Here k is in the reciprocal axes of the conventional cell."]}, "run_times": {"relaxation_and_ground_state": ["The learned potential PET-MAD, first guess at the structure, which DFT may not use (6 atoms): 10 s on 4 vCPUs (Intel Xeon).", "r²SCAN+rVV10 single point, 3 runs (6 atoms): from 5 s (3×3×3 k-mesh) to 10 s (200 k-points) on 4 vCPUs (AMD EPYC), summing to 24 s.", "r²SCAN+rVV10 relaxation (6 atoms, 75 k-points, 5 steps): 12 s on 4 vCPUs (AMD EPYC).", "r²SCAN+rVV10 single point with band energies, 3 runs (6 atoms, 75 k-points): from 9 s (bands at 19 k-points) to 13 s (bands at 59 k-points) on 4 vCPUs (AMD EPYC), summing to 31 s.", "r²SCAN+rVV10+SOC single point with band energies (6 atoms, 3×3×3 k-mesh, bands at 11 k-points): 14 s on 4 vCPUs (AMD EPYC).", "r²SCAN+rVV10+SOC single point with band energies (6 atoms, 3×3×3 k-mesh, with a search for the band edges over many further k-points): 6 s on 16 vCPUs (AMD EPYC).", "Together these used 7.7 vCPU-minutes."]}}